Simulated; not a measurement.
{"formula": "C12H19Cl3N2O", "space_group": "P1", "property": "refractive index and optical absorption", "method": {"name": "r²SCAN+rVV10 by independent particles, moved to HSE06's gap, without excitons, local fields, phonons or spin–orbit coupling", "program": "dft", "known_error": "In our tests on three crystals of molecules or rare-gas atoms the refractive index was 6 to 9% too high, partly because their relaxed cells are denser than the measured ones."}, "notes": ["Local fields, which are strong in a molecule or a molecular ion, would lower the index most along its bonds, and can halve the birefringence, though they hardly changed a carbonate's.", "The onsets rest on HSE06's gap, which is too narrow in such crystals, and leave out excitons, which lower a real edge and so take back much of that error, or reverse it. In our two tests, that gap lay 0.3 and 0.4 eV above the measured edge of absorption.", "Coordinates of k are in the reciprocal axes of the conventional cell.", "The remaining notes are on the crystal's structure and ground state.", "In a crystal of molecules, the gap in r²SCAN+rVV10 was typically 35 to 45% narrower than by G₀W₀ in our tests."], "structure": {"cell": {"a": 6.847, "b": 9.072, "c": 11.712, "alpha": 76.67, "beta": 88.15, "gamma": 86.66}, "sites": [["C", "1a", 0, 0, 0], ["C", "1a", 0.0058, 0.474, 0.9117], ["C", "1a", 0.0077, 0.3306, 0.6008], ["C", "1a", 0.0085, 0.1444, 0.3094], ["C", "1a", 0.0791, 0.0571, 0.6589], ["C", "1a", 0.1025, 0.4484, 0.2975], ["C", "1a", 0.1285, 0.2042, 0.652], ["C", "1a", 0.1424, 0.6126, 0.2937], ["C", "1a", 0.1734, 0.6969, 0.166], ["C", "1a", 0.1842, 0.1804, 0.3526], ["C", "1a", 0.2115, 0.9645, 0.0374], ["C", "1a", 0.2314, 0.3285, 0.3478], ["C", "1a", 0.3075, 0.1068, 0.051], ["C", "1a", 0.3311, 0.8911, 0.9519], ["C", "1a", 0.6746, 0.5835, 0.9589], ["C", "1a", 0.6987, 0.371, 0.8563], ["C", "1a", 0.7769, 0.1525, 0.5636], ["C", "1a", 0.7952, 0.5116, 0.8729], ["C", "1a", 0.8292, 0.2993, 0.5582], ["C", "1a", 0.8449, 0.7792, 0.7464], ["C", "1a", 0.851, 0.8691, 0.6189], ["C", "1a", 0.8852, 0.2689, 0.2572], ["C", "1a", 0.9018, 0.03, 0.6142], ["C", "1a", 0.9284, 0.4174, 0.2516], ["H", "1a", 0.005, 0.3944, 0.9972], ["H", "1a", -0.002, 0.5573, 0.5312], ["H", "1a", 0.0093, 0.6642, 0.3267], ["H", "1a", 0.0408, 0.6944, 0.1177], ["H", "1a", 0.0795, 0.5742, 0.9205], ["H", "1a", 0.0917, 0.4222, 0.8496], ["H", "1a", 0.113, 0.7806, 0.5857], ["H", "1a", 0.1234, 0.9041, 0.2152], ["H", "1a", 0.1827, 0.964, 0.6948], ["H", "1a", 0.1957, 0.4936, 0.6123], ["H", "1a", 0.2312, 0.1579, 0.1169], ["H", "1a", 0.2972, 0.644, 0.1266], ["H", "1a", 0.2615, 0.7943, 0.933], ["H", "1a", 0.3051, 0.19, 0.9673], ["H", "1a", 0.3473, 0.9741, 0.8691], ["H", "1a", 0.3603, 0.8549, 0.1884], ["H", "1a", 0.3664, 0.3504, 0.3851], ["H", "1a", 0.4177, 0.6529, 0.3209], ["H", "1a", 0.4596, 0.0789, 0.0766], ["H", "1a", 0.4764, 0.8541, 0.9866], ["H", "1a", 0.5305, 0.6228, 0.9232], ["H", "1a", 0.5477, 0.4003, 0.8291], ["H", "1a", 0.6553, 0.4985, 0.0403], ["H", "1a", 0.6384, 0.1344, 0.528], ["H", "1a", 0.6501, 0.628, 0.7212], ["H", "1a", 0.7066, 0.8695, 0.5813], ["H", "1a", 0.6983, 0.2866, 0.9394], ["H", "1a", 0.745, 0.678, 0.9807], ["H", "1a", 0.7333, 0.8316, 0.795], ["H", "1a", 0.7769, 0.3208, 0.7905], ["H", "1a", 0.8223, 0.509, 0.2165], ["H", "1a", 0.827, 0.9809, 0.2917], ["H", "1a", 0.8868, 0.574, 0.697], ["H", "1a", 0.9155, 0.055, 0.0607], ["H", "1a", 0.926, 0.8983, 0.9951], ["H", "1a", 0.9875, 0.7763, 0.786], ["H", "1a", 0.9985, 0.0762, 0.9129], ["H", "1a", 1.0004, 0.9223, 0.3924], ["O", "1a", 0.2967, 0.6277, 0.3663], ["O", "1a", 0.983, 0.7964, 0.5496], ["N", "1a", 0.0538, 0.4766, 0.5985], ["N", "1a", 0.2173, 0.8576, 0.1585], ["N", "1a", 0.7929, 0.6209, 0.7525], ["N", "1a", 0.9658, -0.0046, 0.3142], ["Cl", "1a", 0.3447, 0.0297, 0.4142], ["Cl", "1a", 0.3513, 0.237, 0.706], ["Cl", "1a", 0.3573, 0.6971, 0.6955], ["Cl", "1a", 0.6527, 0.7807, 0.2169], ["Cl", "1a", 0.6644, 0.233, 0.2022], ["Cl", "1a", 0.6718, 0.4523, 0.4984]], "relaxed_in": "r²SCAN+rVV10", "starting_structure": "a measured one from the Crystallography Open Database"}, "values": {"refractive_index_at_long_wavelengths": 1.71, "electronic_permittivity": 2.92, "refractive_index_at_589_nm": 1.74, "refractive_index_at_589_nm_by_polarisation": {"at 27° from c": 1.59, "at 35° from a": 1.81, "at 34° from b": 1.82}, "birefringence_at_long_wavelengths": 0.21, "birefringence_at_589_nm": 0.238, "abbe_number": 29, "onset_of_direct_absorption_at_1_per_μm_eV": 4.64, "onset_above_band_gap_eV": 0.01, "onset_of_direct_absorption_at_10_per_μm_eV": 4.7, "direct_absorption_at_589_nm_per_μm": 0, "efficiency_of_an_ideal_solar_cell_0.5_μm_thick_by_direct_absorption_percent": 0.0}, "ground_state": {"method": "r²SCAN+rVV10", "program": "dft", "energy_above_hull_meV_per_atom": 175, "magnetic_order": "none"}, "notes_on_the_results": {"notes": ["Every transition is moved up by 0.82 eV, which makes the least direct gap 4.64 eV, as in HSE06. That is also its band gap, to within 0.02 eV.", "The transition across r²SCAN+rVV10's least direct gap, at a point near k = (0.08, −0.49, 0), is weak: its Kane energy 2|p|²/m is 0.22 eV, as a mean over polarisations. The first transition at that point whose mean Kane energy is 1 eV or more lies 0.13 eV higher. But absorption is strong just above that gap, so the transition across the least direct gap doesn't describe the edge.", "Some polarisation reaches 1 per μm at 4.64 eV, and at 5.51 eV all of them do, a spread of 0.86 eV. The first polarisation lies at 46° from a and the last at 40° from a, 56° apart.", "Up to 12 eV, the mean ε₂, smoothed by 0.1 eV, has peaks of 2.9 at 5.3 eV, 1.9 at 5.9 eV, 1.0 at 7.5 eV and 3.7 at 11.4 eV."]}, "run_times": {"this_property": ["HSE06 single point with band energies (74 atoms, 8 k-points, bands at 6 k-points): 60 s on 32 vCPUs (Intel Xeon).", "r²SCAN+rVV10 single point with independent-particle optics (74 atoms, 24 k-points, 278 bands, k·p interpolation between the k-points): 1.7 min on 16 vCPUs (Intel Xeon).", "r²SCAN+rVV10 single point with independent-particle optics (74 atoms, 24 k-points, 1 k-point for the optics, 110 empty bands): 87 s on 16 vCPUs (Intel Xeon).", "Together these used 82 vCPU-minutes."]}}